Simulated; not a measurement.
{"formula": "GaAl3P4", "space_group": "P-43m", "property": "orbital make-up of the electronic states", "method": {"name": "r²SCAN, with Löwdin's projections of the states", "program": "our DFT code", "known_error": "In our tests on 61 crystals, our DFT code and VASP agreed within 0.05 eV on a centre and 1 point on a share nine times in ten, but another choice of orbitals often changes a share by 10 to 60% of itself, and typically moves a centre by 0.1 eV, or by 0.3 for an early metal's d and 0.7 for a metal's p."}, "notes": ["Our DFT code projects the states on free atoms' orbitals, made orthogonal by Löwdin's method, and our own script averages over energy, so counts and shares are approximate.", "A shell's centre is the mean energy of the middle 80% of its filled states, over all its element's atoms, and its marks are the means around their 10% and 90% points. Its count includes its share of the bonds, so a formally empty shell has one too.", "Energies are from the valence-band top, and states are counted down to −17 eV. A shell may have gaps between its marks, so its centre is a mean and needn't be a level. Weight in a distant band can pull a mark far out, and the centre too.", "The shares of the highest filled and the lowest empty state are means over any states that are degenerate with them. Those within 0.3 eV can differ, since a flatter band nearby can outweigh that state.", "The rest of the states lies in shells that aren't named, such as most elements' outer s, or in no orbital, as between the atoms.", "The remaining notes are on the crystal's structure and ground state.", "The gap in r²SCAN is typically 20 to 30% too narrow, by our tests."], "structure": {"cell": {"a": 5.474}, "sites": [["Ga", "1a", 0, 0, 0], ["Al", "3c", 0, 0.5, 0.5], ["P", "4e", 0.2502, 0.2502, 0.2502]], "relaxed_in": "r²SCAN", "starting_structure": "an ordered model of a disordered alloy, made by putting other elements into a structure from the Materials Project or the Crystallography Open Database and relaxing it with the learned potential PET-OMat"}, "values": {"filled_shells": {"Ga 4s": {"electrons_per_atom": 1.0, "centre_eV": -6.84, "lower_mark_eV": -11.3, "upper_mark_eV": -3.7}, "Ga 4p": {"electrons_per_atom": 1.8, "centre_eV": null, "lower_mark_eV": null, "upper_mark_eV": -1.1}, "Al 3p": {"electrons_per_atom": 1.7, "centre_eV": null, "lower_mark_eV": null, "upper_mark_eV": -1.2}, "P 3p": {"electrons_per_atom": 3.9, "centre_eV": -2.55, "lower_mark_eV": -5.3, "upper_mark_eV": -0.8}}, "shares_within_0.3_eV_of_the_valence_band_top_percent": {"P 3p": 86, "Al 3p": 7, "Ga 4p": 4, "the rest": 3}, "shares_within_0.3_eV_of_the_conduction_band_bottom_percent": {"Al 3p": 36, "Ga 4p": 12, "P 3p": 9, "Ga 4s": 9, "the rest": 33}, "shares_of_the_highest_filled_state_percent": {"P 3p": 89, "Al 3p": 4, "Ga 4p": 4, "the rest": 3}, "shares_of_the_lowest_empty_state_percent": {"Al 3p": 39, "Ga 4p": 12, "Ga 4s": 8, "P 3p": 6, "the rest": 34}}, "ground_state": {"method": "r²SCAN", "program": "our DFT code", "energy_above_hull_meV_per_atom": 3, "magnetic_order": "none"}, "notes_on_the_results": {"notes": ["Part of Ga 4p lies far down, among the s bands, which pull its lower mark down to −10.4 eV, and can pull its centre too, which comes out at −4.29 eV, so neither is given as a value.", "Part of Al 3p lies far down, among the s bands, which pull its lower mark down to −10.6 eV, and can pull its centre too, which comes out at −4.47 eV, so neither is given as a value."]}, "run_times": {"this_property": ["Our DFT code, r²SCAN single point with density of states (8 atoms, 5×5×5 k-mesh, 10×10×10 k-mesh for the density of states): 13 s on 4 vCPUs (AMD EPYC)."]}}